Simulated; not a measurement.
{"formula": "KCeCu2Cl8", "space_group": "P-1", "property": "effective masses", "method": {"name": "r²SCAN+U without spin–orbit coupling or phonons, as the bare bands' conductivity masses, averaged over each edge's carriers at 300 K", "program": "The DFT code and BoltzTraP2 26.3.1"}, "notes": ["A carrier's mass is the harmonic mean over directions.", "The distance to the next band is the least at one k-point, among the states within 0.1 eV of the edge.", "The moments are held in their order, which a real crystal may have lost at 300 K. Another order, even of nearly the same energy, can halve or double a heavy mass.", "Values are capped at 50 mₑ. A heavier mass is only rough, and the interpolation's noise can make it far too light.", "These masses can depend strongly on the U, and with the same U two codes differed by a quarter in one of our tests. Real carriers in such a crystal may hop as small polarons, which are left out.", "The remaining notes are on the crystal's structure and ground state.", "r²SCAN binds monovalent Cu in halides too weakly against divalent Cu and the metal, by 0.3 to 0.5 eV for each Cu atom in our tests against measurement. So it makes the real CuCl, CuBr and CuI unstable, and halides with less Cu too stable.", "r²SCAN+U can choose the wrong magnetic order, or give one to a crystal that really has none."], "caution": "Some of these results are doubtful; see the notes after them.", "structure": {"cell": {"a": 6.251, "b": 6.757, "c": 8.854, "alpha": 70.37, "beta": 80.41, "gamma": 81.95}, "sites": [["K", "1a", 0, 0, 0], ["Ce", "1g", 0, 0.5, 0.5], ["Cu", "2i", 0.4673, 0.5282, 0.8289], ["Cl", "2i", 0.1102, 0.488, 0.7859], ["Cl", "2i", 0.1378, 0.8647, 0.3466], ["Cl", "2i", 0.387, 0.3064, 0.4255], ["Cl", "2i", 0.4809, 0.7631, 0.9617]], "relaxed_in": "r²SCAN+U (U = 1 eV on Ce)", "starting_structure": "a calculated one from the Alexandria database"}, "values": {"electron_mass_mₑ": 10, "electron_masses_by_direction_mₑ": {"at 15° from [10−1]": 5.6, "at 6° from [101]": 9.8, "at 3° from the normal to the ac plane": "over 50"}, "electron_density_of_states_mass_mₑ": 6.0, "effective_density_of_conduction_states_at_300_K_per_cm3": 3.7e+20, "distance_to_the_next_conduction_band_of_its_spin_eV": 0.12, "hole_mass_mₑ": 7.7, "hole_masses_by_direction_mₑ": {"along a": 2.9, "at 9° from c": 25, "normal to the ac plane": "over 50"}, "hole_density_of_states_mass_mₑ": 6.0, "effective_density_of_valence_states_at_300_K_per_cm3": 3.7e+20, "distance_to_the_next_valence_band_of_its_spin_eV": 0.3}, "ground_state": {"method": "r²SCAN+U", "program": "dft", "energy_above_hull_meV_per_atom": 94, "magnetic_order": "antiferromagnetic"}, "notes_on_the_results": {"notes": ["Electrons: 5.58 mₑ at 15° from [10−1], 9.82 at 6° from [101] and 66 at 3° from the normal to the ac plane, with a harmonic mean of 10.1. Their density-of-states mass, with all bands and valleys, is 5.98 mₑ. At the edge's own wavevector, the next band of its spin lies 0.23 eV higher. Among the states within 0.1 eV of the edge, that vertical distance falls to about 0.12 eV.", "Holes: 2.88 mₑ along a, 24.9 at 9° from c and 1000 normal to the ac plane, with a harmonic mean of 7.71. Their density-of-states mass, with all bands and valleys, is 6.01 mₑ. At the edge's own wavevector, the next band of its spin lies 0.36 eV lower. Among the states within 0.1 eV of the edge, that vertical distance falls to about 0.30 eV.", "The gap of these bands, 0.31 eV, is well under HSE06's, 0.80, but HSE06 can overstate the gaps of such compounds, so either may be the nearer.", "The conduction band may be cerium's 4f, which r²SCAN misplaces.", "The magnetic cell is twice as large as the crystal's primitive cell. That folds the bands, so the next band can be the same one, brought from another wavevector.", "The remaining notes are on the crystal's structure and ground state.", "The crystal has moments on Cu, which has no U, and in our tests on such compounds the gap in r²SCAN+U was typically a third of HSE06's."], "on_the_method": {"known_error": "We have no test on magnets or on bands as narrow as its electrons' and holes', whose masses depend strongly on the functional and the U, and whose real carriers often hop as small polarons."}}, "run_times": {"this_property": ["r²SCAN+U single point with band energies, 6 runs (24 atoms, 72 k-points, spin-polarised): from 1.8 min (bands at 51 k-points) to 8.0 min (bands at 160 k-points) on 16 vCPUs, summing to 33 min.", "BoltzTraP2, band interpolation and Boltzmann transport (24 atoms, 24 bands, 271 irreducible k-points): 4 s on 4 vCPUs (AMD EPYC).", "Together these used 8.7 vCPU-hours."]}}